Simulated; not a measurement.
{"material": "amorphous SiO₂/largely crystalline HfO₂ with an oxide layer of 75% Zr and 25% Pb", "family": "dipole layers between amorphous silica and largely crystalline hafnia", "design": {"dopant": "Zr", "codopant": "Pb", "share": 25}, "added_cations_1e14_per_cm2": {"Pb": 1.81, "Zr": 5.44}, "method": "Learned potentials made this structure. NEP89 quenched the two films, and PET-MAD relaxed them, and then, with every mass set to 25 u, melted the middle of the stack at 5000 K, held it at 3200 K for 4.5 ps, cooled it to 1400 K in 9 ps and then to 100 K, and relaxed it. r²SCAN at 500 eV (PAW, Γ point, dipole correction) then relaxed it for up to 12 steps, towards 0.12 eV/Å. Atoms tagged 0 stayed where the potentials put them, and those tagged 2 moved as one body. The undoped stacks' and crystalline oxides' values were calculated beforehand in the DFT code, with the same PAW files. A threshold shift is the vacuum step of a blank, which is the same stack with a layer of HfO₂, less this stack's.", "check_against_measurements": "This method missed its check: for six elements, differences between mean shifts were 0.32 V off, where 0.25 was allowed and predicting no change gives 0.44. That supports a large change's direction, and not its size. The other quantities are unchecked. No measured shift was compared for Pb. No measured shift was compared for Zr.", "limits": "There is no silicon channel, gate metal or fixed charge, and the layer was put at the interface by hand. The potentials have no explicit long-range electrostatics. PET-MAD's energies favour large dipoles more than r²SCAN's do, so it probably exaggerates differences between layers. The slab's free faces can set its gap. The melt's height is fixed by an assumed volume for each oxide, which the added thickness mostly repeats.", "note": "This is one small glass. Its step scatters from glass to glass by 0.6 to 1.2 V, depending on the layer, so only the mean of many is a prediction. A state's shares are as the DFT code divides it among the atoms, and another division would give other shares.", "zero_of_the_shifts": "The blank only adds HfO₂ to HfO₂, which should shift nothing, yet its vacuum step lies 0.26 ± 0.05 V from that of the stack with no layer, for an unknown cause. So the zero of these shifts is unsure by about that much, and those from the blank were mostly more negative than the measured ones. This layer's mean shift is negative from the blank and positive from the stack with no layer, so the calculation doesn't show which way it moves a threshold.", "threshold_shift_of_all_cells_V": {"mean": -0.246, "standard_error": 0.059, "cells": 128, "mean_from_the_stack_with_no_layer": 0.019}, "r2SCAN": {"vacuum_step_hafnia_less_silica_eV": -1.235, "slab_gap_eV": 4.072, "highest_filled_state_shares": {"O": 0.88, "Si": 0.0, "Hf": 0.03, "Zr": 0.02, "Pb": 0.07}, "lowest_empty_state_shares": {"O": 0.38, "Si": 0.01, "Hf": 0.06, "Zr": 0.35, "Pb": 0.19}, "threshold_shift_V": -0.153, "largest_force_left_eV_per_angstrom": 0.05, "dopants": {"Pb": {"effective_coordination_number": 4.22, "oxygen_bond_angstrom": 2.39, "share_of_its_oxygens_on_Si": 0.2, "share_of_its_oxygens_on_Hf": 0.6}, "Zr": {"effective_coordination_number": 4.99, "oxygen_bond_angstrom": 2.067, "share_of_its_oxygens_on_Si": 0.17, "share_of_its_oxygens_on_Hf": 0.67}}, "Si_O_Si_bridges": 45, "oxygens_on_one_Si": 6, "O_O_bonds": 0}, "structure_from_the_learned_potentials": {"cell_angstrom": [10.5, 10.5, 29.0], "elements": "O O O Si O O Si Si O O O O O O Si O O Si Si O O O Si O O Si Si Si Si O O O Si Si O O O O O O O O O Si O Si O O O O O O Si Si Si O Si O Si O Si O O Si O Si Si O O O O O O O Hf O O O Hf O O O Hf O O O O Hf Hf Hf O Hf Hf Hf O Hf Hf O Hf O Hf Hf O O O Hf Hf O O O O O Hf O O O Hf O O O Hf Hf O Hf O Hf Hf O O O O O O O O O Hf O O O O O O O Zr O O O O O O O O Zr Zr Zr O O Zr Zr O Pb O O Pb O", "tags": "0010101110110011100001100000111101010111100011001100110001111111000011002121222112111212221121211121112122122111121222122221211111122211222212121111111111111111111111", "positions_angstrom": [[1.993, 1.491, 8.687], [4.124, 2.274, 7.29], [0.37, 6.055, 12.311], [9.264, 4.665, 5.766], [8.463, 8.832, 9.832], [5.684, 2.677, 5.258], [4.568, 10.009, 9.331], [3.889, 3.99, 11.008], [8.104, 0.77, 10.15], [8.797, 4.752, 7.32], [7.034, 8.757, 12.095], [0.941, 5.822, 9.618], [2.145, 7.383, 7.75], [10.11, 0.345, 8.442], [6.677, 5.247, 10.524], [1.084, 10.495, 11.588], [3.571, 3.555, 9.487], [0.971, 0.713, 7.679], [4.201, 2.12, 5.684], [4.209, 0.537, 5.322], [8.827, 8.846, 5.775], [4.168, 2.645, 11.884], [8.696, 10.254, 9.034], [0.707, 1.694, 6.397], [6.186, 9.282, 5.755], [2.077, 8.446, 6.517], [9.853, 7.606, 6.085], [4.667, 9.713, 6.143], [4.923, 1.233, 11.623], [4.448, 8.183, 13.675], [7.981, 4.705, 11.353], [6.682, 4.632, 9.018], [0.854, 7.152, 8.715], [9.127, 3.598, 10.98], [7.365, 2.613, 7.389], [5.238, 4.896, 11.162], [4.688, 10.034, 7.731], [3.069, 9.638, 9.782], [2.617, 4.852, 11.507], [0.842, 8.369, 9.843], [4.189, 0.043, 12.414], [10.065, 7.369, 7.711], [2.804, 2.816, 5.111], [7.881, 3.848, 8.307], [4.912, 0.946, 10.022], [8.015, 1.087, 11.726], [1.689, 9.894, 7.122], [1.978, 3.761, 7.388], [0.199, 3.859, 11.097], [6.906, 6.805, 10.391], [3.549, 8.567, 5.842], [7.71, 10.076, 7.778], [3.451, 9.242, 13.076], [1.075, 5.221, 11.144], [2.926, 2.761, 8.257], [8.186, 3.61, 5.092], [1.425, 3.113, 6.003], [5.706, 8.991, 9.864], [8.11, 9.135, 13.247], [8.812, 0.01, 12.677], [7.042, 8.379, 10.511], [2.532, 8.45, 11.992], [6.472, 1.311, 12.137], [1.819, 9.282, 10.777], [9.304, 6.249, 5.349], [7.235, 2.443, 5.767], [7.643, 9.903, 6.168], [7.726, 0.898, 5.476], [8.856, 3.234, 9.433], [6.975, 9.65, 17.778], [0.268, 4.088, 5.432], [0.856, 7.983, 5.534], [8.287, 4.826, 23.855], [9.464, 6.342, 18.326], [1.742, 3.074, 23.479], [10.22, 10.469, 15.031], [8.284, 1.327, 23.851], [0.271, 10.075, 22.094], [9.657, 8.324, 22.38], [9.347, 1.304, 20.292], [4.182, 10.014, 18.176], [0.269, 3.076, 22.092], [5.432, 8.332, 18.478], [9.561, 10.26, 18.206], [6.962, 1.385, 19.428], [2.994, 10.081, 21.896], [6.611, 6.638, 18.179], [1.743, 10.074, 23.481], [1.743, 6.573, 23.475], [6.994, 6.574, 23.483], [4.186, 4.853, 20.27], [0.245, 4.715, 18.604], [4.409, 8.326, 22.377], [2.86, 10.158, 19.792], [3.037, 8.326, 23.847], [8.011, 10.073, 19.657], [8.025, 6.623, 19.754], [1.623, 8.494, 16.749], [6.99, 3.074, 23.48], [8.308, 1.706, 16.048], [7.991, 3.093, 19.791], [0.065, 8.116, 18.13], [0.594, 1.325, 23.907], [8.731, 4.936, 14.81], [3.038, 4.824, 23.846], [9.657, 1.324, 22.38], [0.291, 1.366, 18.807], [5.846, 8.328, 23.908], [5.519, 3.073, 22.089], [1.593, 2.935, 18.184], [1.643, 8.366, 19.665], [9.373, 8.264, 16.534], [2.995, 3.022, 19.792], [2.996, 6.576, 21.891], [1.593, 1.347, 20.266], [5.522, 6.576, 22.093], [4.404, 1.324, 22.38], [0.596, 4.827, 23.905], [1.705, 0.106, 18.078], [8.245, 10.075, 21.896], [6.992, 10.075, 23.48], [9.655, 4.825, 22.38], [8.288, 8.324, 23.853], [5.467, 4.923, 18.618], [0.596, 8.322, 23.906], [2.716, 6.617, 19.806], [0.811, 0.586, 13.566], [9.412, 4.759, 20.247], [9.463, 2.992, 18.364], [4.104, 1.314, 20.262], [4.061, 6.504, 18.26], [8.244, 6.575, 21.897], [0.272, 6.574, 22.086], [5.845, 4.824, 23.904], [9.367, 8.323, 20.026], [6.829, 8.401, 20.009], [4.408, 4.824, 22.375], [5.843, 1.324, 23.906], [2.99, 3.07, 21.892], [3.036, 1.326, 23.855], [1.687, 4.795, 20.004], [8.241, 3.078, 21.896], [1.453, 6.341, 18.014], [5.524, 10.076, 22.087], [10.055, 6.298, 14.1], [2.442, 9.954, 14.218], [3.12, 1.474, 16.165], [8.9, 2.391, 12.029], [1.259, 2.357, 14.242], [7.32, 9.448, 14.65], [4.16, 8.326, 20.188], [9.137, 7.954, 13.51], [3.158, 4.746, 15.969], [2.915, 9.999, 16.485], [2.009, 3.14, 15.98], [2.669, 6.695, 16.36], [6.861, 4.821, 20.068], [7.058, 3.798, 17.685], [8.665, 3.592, 16.323], [8.638, 10.062, 16.213], [4.294, 8.21, 16.36], [5.723, 1.55, 17.445], [0.173, 4.118, 16.502], [1.244, 6.516, 15.009], [5.965, 7.466, 14.946], [4.384, 3.246, 18.299]]}, "structure_after_r2SCAN": {"cell_angstrom": [10.5, 10.5, 29.0], "elements": "O O O Si O O Si Si O O O O O O Si O O Si Si O O O Si O O Si Si Si Si O O O Si Si O O O O O O O O O Si O Si O O O O O O Si Si Si O Si O Si O Si O O Si O Si Si O O O O O O O Hf O O O Hf O O O Hf O O O O Hf Hf Hf O Hf Hf Hf O Hf Hf O Hf O Hf Hf O O O Hf Hf O O O O O Hf O O O Hf O O O Hf Hf O Hf O Hf Hf O O O O O O O O O Hf O O O O O O O Zr O O O O O O O O Zr Zr Zr O O Zr Zr O Pb O O Pb O", "tags": "0010101110110011100001100000111101010111100011001100110001111111000011002121222112111212221121211121112122122111121222122221211111122211222212121111111111111111111111", "positions_angstrom": [[1.993, 1.491, 8.687], [4.124, 2.274, 7.29], [0.475, 6.119, 12.404], [9.264, 4.665, 5.766], [8.469, 8.834, 9.83], [5.684, 2.677, 5.258], [4.602, 10.029, 9.316], [3.869, 3.912, 11.041], [8.092, 0.808, 10.103], [8.797, 4.752, 7.32], [7.103, 8.634, 12.094], [0.986, 5.867, 9.678], [2.145, 7.383, 7.75], [10.11, 0.345, 8.442], [6.634, 5.232, 10.494], [1.229, 10.495, 11.501], [3.558, 3.531, 9.506], [0.971, 0.713, 7.679], [4.201, 2.12, 5.684], [4.209, 0.537, 5.322], [8.827, 8.846, 5.775], [4.101, 2.533, 11.904], [8.695, 10.26, 9.028], [0.707, 1.694, 6.397], [6.186, 9.282, 5.755], [2.077, 8.446, 6.517], [9.853, 7.606, 6.085], [4.667, 9.713, 6.143], [4.949, 1.179, 11.584], [4.49, 7.887, 13.558], [7.971, 4.796, 11.324], [6.654, 4.604, 8.998], [0.854, 7.152, 8.715], [9.121, 3.684, 10.986], [7.365, 2.613, 7.389], [5.251, 4.77, 11.184], [4.688, 10.034, 7.731], [3.115, 9.598, 9.717], [2.634, 4.805, 11.556], [0.831, 8.407, 9.793], [4.379, -0.164, 12.277], [10.065, 7.369, 7.711], [2.804, 2.816, 5.111], [7.881, 3.848, 8.307], [4.912, 0.986, 9.973], [8.019, 1.142, 11.675], [1.689, 9.894, 7.122], [1.978, 3.761, 7.388], [0.183, 3.939, 11.146], [6.762, 6.8, 10.305], [3.549, 8.567, 5.842], [7.71, 10.076, 7.778], [3.612, 9.039, 12.93], [1.105, 5.271, 11.22], [2.926, 2.761, 8.257], [8.186, 3.61, 5.092], [1.425, 3.113, 6.003], [5.752, 9.058, 9.885], [8.285, 9.119, 13.102], [8.826, 0.041, 12.547], [7.051, 8.349, 10.486], [2.589, 8.352, 11.876], [6.477, 1.342, 12.107], [1.878, 9.241, 10.7], [9.304, 6.249, 5.349], [7.235, 2.443, 5.767], [7.643, 9.903, 6.168], [7.726, 0.898, 5.476], [8.872, 3.284, 9.442], [7.497, 9.496, 17.539], [0.268, 4.088, 5.432], [0.856, 7.983, 5.534], [8.775, 4.692, 23.574], [9.956, 6.232, 18.049], [2.23, 2.939, 23.198], [10.563, 10.434, 14.827], [8.772, 1.192, 23.57], [0.759, 9.94, 21.812], [10.145, 8.189, 22.099], [9.845, 1.147, 20.002], [4.703, 9.904, 17.944], [0.757, 2.941, 21.811], [5.912, 8.19, 18.208], [10.078, 10.059, 17.911], [7.456, 1.24, 19.17], [3.482, 9.947, 21.615], [7.109, 6.501, 17.912], [2.231, 9.94, 23.2], [2.231, 6.438, 23.194], [7.482, 6.44, 23.202], [4.67, 4.73, 19.988], [0.734, 4.599, 18.333], [4.897, 8.192, 22.096], [3.354, 10.035, 19.524], [3.525, 8.192, 23.566], [8.509, 9.922, 19.403], [8.509, 6.49, 19.483], [2.173, 8.395, 16.534], [7.478, 2.939, 23.198], [8.677, 1.535, 15.859], [8.467, 2.96, 19.518], [0.573, 7.977, 17.835], [1.082, 1.191, 23.626], [9.06, 5.007, 14.824], [3.526, 4.689, 23.564], [10.145, 1.19, 22.099], [0.781, 1.232, 18.524], [6.334, 8.194, 23.626], [6.007, 2.939, 21.808], [2.076, 2.817, 17.915], [2.121, 8.242, 19.364], [9.934, 8.047, 16.098], [3.483, 2.896, 19.512], [3.484, 6.442, 21.61], [2.066, 1.222, 19.99], [6.01, 6.442, 21.812], [4.892, 1.189, 22.098], [1.084, 4.693, 23.624], [2.225, 0.016, 17.805], [8.733, 9.94, 21.615], [7.48, 9.94, 23.198], [10.143, 4.69, 22.099], [8.776, 8.19, 23.572], [5.951, 4.8, 18.354], [1.084, 8.187, 23.625], [3.201, 6.488, 19.522], [1.208, 0.559, 13.448], [9.894, 4.627, 19.959], [9.948, 2.856, 18.094], [4.587, 1.193, 19.981], [4.552, 6.387, 17.988], [8.732, 6.44, 21.616], [0.76, 6.439, 21.804], [6.333, 4.69, 23.623], [9.859, 8.188, 19.752], [7.315, 8.26, 19.755], [4.896, 4.69, 22.094], [6.331, 1.189, 23.625], [3.478, 2.936, 21.611], [3.524, 1.192, 23.574], [2.172, 4.665, 19.731], [8.729, 2.944, 21.614], [1.949, 6.209, 17.739], [6.012, 9.941, 21.806], [10.312, 6.508, 14.27], [2.736, 9.843, 14.101], [3.608, 1.382, 15.889], [8.841, 2.472, 12.01], [1.676, 2.323, 14.078], [7.568, 9.342, 14.566], [4.636, 8.19, 19.915], [9.411, 8.036, 13.291], [3.705, 4.668, 15.705], [3.442, 9.917, 16.253], [2.521, 3.087, 15.747], [3.179, 6.6, 16.055], [7.337, 4.689, 19.812], [7.544, 3.645, 17.465], [9.127, 3.448, 16.102], [9.03, 9.913, 16.002], [4.868, 8.125, 16.143], [6.216, 1.425, 17.176], [0.64, 3.996, 16.245], [1.678, 6.419, 14.851], [6.297, 7.296, 14.574], [4.859, 3.133, 18.014]]}, "run_times": ["melt and quench of 2 cells with the learned potential PET-MAD, 64 runs (166 atoms): 2,293 to 5,320 s each on 4 vCPUs (AMD EPYC, Intel Xeon).", "r²SCAN relaxation, 128 runs (166 atoms): 128 to 1,080 s each on 16 vCPUs (AMD EPYC, Intel Xeon).", "HSE06 single point, 4 runs (166 atoms): 468 to 737 s each on 16 vCPUs (AMD EPYC, Intel Xeon)."]}